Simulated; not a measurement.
{"reaction": "[Pt(H₂O)₄]²⁺ + C₂H₂N₃⁻ ⇌ [Pt(C₂H₃N₃)(OH)(H₂O)₂]⁺ + H₂O", "what": "Binding of C₂H₂N₃⁻, to give Pt(II) with 1 × 1,2,4-triazole, at a net charge of +1", "ligand": {"name": "1,2,4-triazole", "as_a_neutral_molecule": "C₂H₃N₃", "SMILES_without_its_movable_protons,_and_with_its_donors_numbered": "c1[n:3]c[n-:1][n:2]1"}, "about": "An equilibrium in water at 25 °C and infinite dilution, of the sort that decides what wet etches, cleans and polishes dissolve and keep in solution. A complex here has one central atom, and is given in its lowest form found, with whatever number of bound waters that has. Ions and ligands are crossed to fill series, so many of these species would really precipitate, polymerise or react further, or form too slowly to be seen, and none of that is considered.", "series": ["Binding of C₂H₂N₃⁻, to give M(II) with 1 × 1,2,4-triazole, at a net charge of +1", "Binding of L, with a charge of −1, to give Pt(II) with 1 × L, at a net charge of +1", "Binding of C₂H₂N₃⁻, to give Pt(II) with n × 1,2,4-triazole, at a net charge of +2 − n"], "method": {"solvent": "There are two models of the water, both inside a continuum. The fuller one gives each solute 12 explicit outer waters, beyond any that are bound to its centre. The other has no outer waters. The continuum has no hydrogen bonds, and hydrates small or highly charged ions too weakly, so without outer waters a reaction that neutralises charge is often too favourable by many powers of ten.", "structures": "The learned potential OrbMol-v2, with a cheap continuum and corrections from DFT, searched the number of bound waters, the donors, the protons' places, the shape and the conformation. The lowest forms were then relaxed in B3LYP-D4 by PySCF, in C-PCM water with SMD's radii, with def2-SVP on H to F, def2-TZVP on heavier atoms (less the main groups' f functions), and diffuse functions on N, chalcogens and halogens. They were ranked by their free energy in ωB97M-V, the main method, less 8 kJ/mol for each bound water, which is our estimate of its gain from outer waters. The lowest was given outer waters, as were any close second and any likely form with one or two more bound waters, which may last only among outer ones. The lowest of those was then taken, by that method and the potential's vibrations, or by DFT's own where those were in doubt. It's used in every method. The model with no outer waters uses the form from which that cluster was begun, which needn't be its own lowest. Except under its clusters, a species is described below as it is with no outer waters.", "outer_waters": "The learned potential searched about 250 arrangements of the outer waters on that form, and B3LYP-D4 relaxed the whole of the likeliest cluster in which the solute keeps its protons and ligands. Its vibrations are from one-sided differences of DFT's forces, less the potential's estimate of their anharmonic error. A solute X has the chemical potential of X(H₂O)₁₂, less that of (H₂O)₁₂ at a twelfth of the liquid's concentration. One minimum so stands for the liquid's many arrangements. Bound waters may come off as it relaxes, which leaves more than 12 outer ones, and those further ones are subtracted at water's own chemical potential. The solute's conformation isn't searched again among the waters, so it may keep an inner hydrogen bond that they would really open. A free ligand, or an ion with only water's ligands, usually has the mean of two or three independent searches. Any CCSD(T) value with outer waters is ωB97M-V's, plus what CCSD(T) changes in the reaction without them, in which each proton is for this counted as H₃O⁺ less H₂O. There is none if a species has another form among the waters.", "free_energies": "All methods share the terms for nuclear motion: a rigid rotor with B3LYP-D4's unscaled harmonic vibrations, from differences of its forces, with Grimme's free-rotor entropy for modes under about 100 cm⁻¹. Small imaginary wavenumbers, which waters' nearly free turns often give, count as real. The terms include the spin's multiplicity and the symmetry number, which for a complex and its clusters is that of its donors on the nearest ideal polyhedron, halved if it's chiral and its ligand isn't. A linear complex has the whole molecule's, if that is larger. Other forms, conformers and orbital degeneracy aren't counted. Solutes are at 1 mol/L, and water is the pure liquid.", "energies": "Final energies are single points by PySCF, in the def2-TZVPD basis with density fitting, in SMD's continuum of water at 25 °C, with SMD18's radii for Br and I and at least 2 Å for each metal. Elements past Kr have def2's scalar-relativistic core potentials, and there is no other relativity, no spin–orbit coupling and no counterpoise correction. The second continuum is C-PCM, with 1.2 times the van der Waals radii (1.32 Å for H, and at least 2.4 Å for metals) and no surface tensions. The values in a vacuum are on the same structures. There most ions with two or more negative charges don't bind their last electrons, which only the basis holds in. CCSD(T) is a composite estimate of its basis limit in a vacuum, with ωB97M-V's solvation energy added: Hartree–Fock in quadruple zeta, MP2's correlation extrapolated from triple and quadruple zeta (both by PySCF), and Psi4's DLPNO-CCSD(T) less its local MP2 in triple zeta, with its normal cut-offs, but for a tight one on pairs and looser ones on triples. The bases are jun-cc-pV(n+d)Z for H, B to F and Al to Cl, cc-pwCVnZ for the d block, and aug-cc-pwCVnZ less its highest diffuse shell for the heavier p block, with core potentials from Cu on. The d block's outer cores and the heavier p block's d shells are correlated, and other cores are frozen. On 14 small reactions of ours, the local approximation was 0.014 eV (0.6% of their mean size) from canonical CCSD(T) on average, and at most 0.04 eV (3%), and bound every complex a little too weakly.", "water": "With outer waters, a water molecule's chemical potential is the step from (H₂O)₁₂ to (H₂O)₁₃, by the means of about 16 searches of each. Without them, it's that of one molecule in the continuum, at 55.34 mol/L.", "properties": "Charges, spins and Wiberg's bond orders are of ωB97M-V's orbitals in SMD, in intrinsic atomic orbitals that are built on the free atoms' Hartree–Fock orbitals. The frontier levels are that calculation's too, where the lowest empty one is often a diffuse state, and the dipole is about the centre of mass.", "tests": "Of 464 species that were searched again with twice the starts, 13 came out over 14 kJ/mol lower with outer waters, which is 2.5 powers of ten in a constant, and 13 as much higher. The largest fall was 25 kJ/mol. Of 925 searches of outer waters on ions that had several, 1 ended over 25 kJ/mol above their middle one, or the lower of two. Such a stray is left out, but wouldn't be noticed in a complex with a ligand, which nearly always has only one. In 189 reactions with no outer waters, ωB97M-V/def2-QZVPPD was 2.9 kJ/mol from the main method on average (4.2% of their free energies' mean size). In 189 reactions with no outer waters, ωB97M-V by Psi4 was 0.9 kJ/mol from the main method on average (1.3% of their free energies' mean size).", "runs": "The runs below include those on rival forms, whose warnings needn't apply to the forms that are used."}, "results": [{"model": "with 12 outer waters", "equation": "[Pt(H₂O)₄]²⁺ + C₂H₂N₃⁻ ⇌ [Pt(C₂H₃N₃)(OH)(H₂O)₂]⁺ + H₂O", "known_error": "Against 553 binding constants that were measured, or follow from measured constants, ωB97M-V's values with 12 outer waters were 2.5 powers of ten off on average (50% of their mean size), with a mean error of +1.8. The other methods' average misses were: PBE0-D3(BJ) 3.3, r²SCAN-D4 2.9, CCSD(T) 2.5 (on 131). Between like-charged cases that differ only in the ion or the ligand, the 2741 changes were off by 67% of their measured mean size, and 92% of the 1754 of a power of ten or more had the right sign. Within one oxidation state, the 2708 changes were off by 67% of their measured mean size, and 92% of the 1736 of a power of ten or more had the right sign. The check of ωB97M-V, whose marks were 2 powers of ten, 50% and 85%, was missed. For the 270 with a ligand that we class, like this one, as binding by one donor, the mean error was +0.3, with a standard deviation of 1.9. For the 137 with this case's charges, the mean error was +1.3, with a standard deviation of 2.0. Too few have this ion or this ligand to give an error for those.", "scatter": "Independent searches of one solute's outer waters scatter by about 6 kJ/mol, which here is a standard deviation of about 1.3 in the value.", "log₁₀ K of binding": {"ωB97M-V": 17.5, "PBE0-D3(BJ)": 18.8, "r²SCAN-D4": 18.3, "CCSD(T)": 19.1}, "agreement": "The 4 methods agree in sign, and span 1.6, or 9% of ωB97M-V's value. They share the structures and the model of the water, whose errors aren't in that spread."}, {"model": "with no outer waters", "equation": "[Pt(H₂O)₄]²⁺ + C₂H₂N₃⁻ ⇌ [Pt(C₂H₃N₃)(OH)(H₂O)₂]⁺ + H₂O", "known_error": "Against 553 binding constants that were measured, or follow from measured constants, ωB97M-V's values with no outer waters were 9.3 powers of ten off on average (185% of their mean size), with a mean error of +9.3. The other methods' average misses were: PBE0-D3(BJ) 10.0, r²SCAN-D4 10.1, LC-ωPBE-D3(BJ) 10.4, CCSD(T) 9.1 (on 188). Between like-charged cases that differ only in the ion or the ligand, the 2741 changes were off by 121% of their measured mean size, and 93% of the 1754 of a power of ten or more had the right sign. Within one oxidation state, the 2708 changes were off by 120% of their measured mean size, and 93% of the 1736 of a power of ten or more had the right sign. The check of ωB97M-V, whose marks were 2 powers of ten, 50% and 85%, was missed. For the 270 with a ligand that we class, like this one, as binding by one donor, the mean error was +6.9, with a standard deviation of 5.1. For the 137 with this case's charges, the mean error was +7.7, with a standard deviation of 4.2. Too few have this ion or this ligand to give an error for those.", "log₁₀ K of binding": {"ωB97M-V": 27.2, "PBE0-D3(BJ)": 29.8, "r²SCAN-D4": 30.4, "LC-ωPBE-D3(BJ)": 29.6, "CCSD(T)": 28.8}, "agreement": "The 5 methods agree in sign, and span 3.2, or 12% of ωB97M-V's value. They share the structures and the model of the water, whose errors aren't in that spread.", "in_another_continuum": {"ωB97M-V in C-PCM": 34.4}}], "free_energy's_parts_kJ_per_mol": {"ωB97M-V energy in a vacuum": -1078.8, "ωB97M-V SMD solvation": 915.4, "B3LYP-D4 nuclear motion, with spin and symmetry": 8.2, "total with no outer waters": -155.2, "ωB97M-V change to the model with outer waters": 55.2, "total with 12 outer waters": -100.0}, "species": [{"species": "[Pt(H₂O)₄]²⁺", "spin": "singlet", "spins_tried": ["singlet"], "coordination_number": 4, "shape": "square planar", "bonds_to_the_centre": [{"donor": "H₂O", "B3LYP-D4_lengths_Å": [2.039, 2.04, 2.04, 2.041], "ωB97M-V_bond_orders": [0.38, 0.38, 0.38, 0.38]}], "ωB97M-V_charges_e": {"Pt": 0.98, "H₂O, on average": 0.25}, "most_positive_proton": {"on": "O", "ωB97M-V_charge_e": 0.46, "B3LYP-D4_bond_length_Å": 0.976}, "ωB97M-V_levels_eV": {"highest filled": -10.311, "lowest empty": 0.051}, "ωB97M-V_dipole_D": 0.65, "ωB97M-V_SMD_solvation_energy_kJ_per_mol": -997.2, "CCSD_T1_diagnostic": 0.0139, "B3LYP-D4_zero_point_energy_kJ_per_mol": 272.6, "B3LYP-D4_symmetric_stretch_of_the_bonds_to_the_centre_cm⁻¹": 499, "symmetry_number": 8, "searched": {"relaxations by the learned potential": 264, "constitutions ranked by DFT": 3, "forms that DFT began to relax": 5}, "its_clusters_with_outer_waters": [{"hydrogen_bonds_given_to_the_outer_waters": 8, "hydrogen_bonds_taken_from_them": 1, "ωB97M-V_charge_on_them_e": 0.76, "B3LYP-D4_bonds_to_the_centre_Å": {"H₂O": [2.037, 2.038, 2.044, 2.045]}, "ωB97M-V_chemical_potential_less_that_with_no_outer_waters_kJ_per_mol": -75.3}, {"hydrogen_bonds_given_to_the_outer_waters": 8, "hydrogen_bonds_taken_from_them": 2, "ωB97M-V_charge_on_them_e": 0.74, "B3LYP-D4_bonds_to_the_centre_Å": {"H₂O": [2.038, 2.041, 2.043, 2.046]}, "ωB97M-V_chemical_potential_less_that_with_no_outer_waters_kJ_per_mol": -69.6}, {"hydrogen_bonds_given_to_the_outer_waters": 8, "hydrogen_bonds_taken_from_them": 2, "ωB97M-V_charge_on_them_e": 0.74, "B3LYP-D4_bonds_to_the_centre_Å": {"H₂O": [2.037, 2.042, 2.043, 2.05]}, "ωB97M-V_chemical_potential_less_that_with_no_outer_waters_kJ_per_mol": -62.2}]}, {"species": "C₂H₂N₃⁻", "spin": "singlet", "ωB97M-V_most_negative_donor's_charge_e": -0.59, "ωB97M-V_levels_eV": {"highest filled": -8.718, "lowest empty": 1.542}, "ωB97M-V_dipole_D": 2.23, "ωB97M-V_SMD_solvation_energy_kJ_per_mol": -270.0, "CCSD_T1_diagnostic": 0.0133, "B3LYP-D4_zero_point_energy_kJ_per_mol": 122.0, "symmetry_number": 2, "searched": {"relaxations by the learned potential": 132, "constitutions ranked by DFT": 1, "forms that DFT began to relax": 1}, "its_clusters_with_outer_waters": [{"hydrogen_bonds_given_to_the_outer_waters": 0, "hydrogen_bonds_taken_from_them": 5, "ωB97M-V_charge_on_them_e": -0.41, "ωB97M-V_chemical_potential_less_that_with_no_outer_waters_kJ_per_mol": -3.3}, {"hydrogen_bonds_given_to_the_outer_waters": 0, "hydrogen_bonds_taken_from_them": 5, "ωB97M-V_charge_on_them_e": -0.39, "ωB97M-V_chemical_potential_less_that_with_no_outer_waters_kJ_per_mol": -5.6}, {"hydrogen_bonds_given_to_the_outer_waters": 0, "hydrogen_bonds_taken_from_them": 5, "ωB97M-V_charge_on_them_e": -0.4, "ωB97M-V_chemical_potential_less_that_with_no_outer_waters_kJ_per_mol": -9.1}]}, {"species": "[Pt(C₂H₃N₃)(OH)(H₂O)₂]⁺", "spin": "singlet", "spins_tried": ["singlet"], "coordination_number": 4, "shape": "square planar", "opposite_each_other": ["H₂O and OH", "H₂O and ring N (like atom 3) of C₂H₃N₃"], "bonds_to_the_centre": [{"donor": "ring N (like atom 3) of C₂H₃N₃", "B3LYP-D4_lengths_Å": [1.99], "ωB97M-V_bond_orders": [0.5]}, {"donor": "OH", "B3LYP-D4_lengths_Å": [1.977], "ωB97M-V_bond_orders": [0.57]}, {"donor": "H₂O", "B3LYP-D4_lengths_Å": [2.086, 2.109], "ωB97M-V_bond_orders": [0.29, 0.27]}], "ωB97M-V_charges_e": {"Pt": 0.86, "C₂H₃N₃": 0.31, "H₂O, on average": 0.2, "OH": -0.57}, "the_ligands'_movable_protons_are_on": {"ring N (like atom 1)": 1}, "most_positive_proton": {"on": "O", "ωB97M-V_charge_e": 0.449, "B3LYP-D4_bond_length_Å": 0.974}, "ωB97M-V_levels_eV": {"highest filled": -9.358, "lowest empty": 0.54}, "ωB97M-V_dipole_D": 5.01, "ωB97M-V_SMD_solvation_energy_kJ_per_mol": -321.0, "CCSD_T1_diagnostic": 0.0164, "B3LYP-D4_zero_point_energy_kJ_per_mol": 332.2, "symmetry_number": 1, "searched": {"relaxations by the learned potential": 528, "constitutions ranked by DFT": 37, "forms that DFT began to relax": 13}, "other_forms": [{"form": "[Pt(C₂H₃N₃)(OH)(H₂O)₂]⁺", "spin": "singlet", "shape": "square planar", "donors": {"ring N (like atom 1) of C₂H₃N₃": 1, "H₂O": 2, "OH": 1}, "the_ligands'_movable_protons_are_on": {"ring N (like atom 3)": 1}, "free_energy_above_it_with_no_outer_waters_kJ_per_mol": {"ωB97M-V": 0.0, "PBE0-D3(BJ)": -1.7, "r²SCAN-D4": -2.4, "LC-ωPBE-D3(BJ)": 0.2}}], "B3LYP-D4_harmonic_wavenumbers_cm⁻¹": "45i 28 85 103 113 149 164 184 210 251 276 288 415 430 578 601 619 643 675 694 755 764 889 899 964 978 1037 1077 1165 1201 1293 1337 1430 1528 1585 1585 1586 3290 3300 3577 3695 3716 3767 3779 3784", "B3LYP-D4_atoms_Å": "Pt 0.000 0.000 0.000; C 1.537 0.546 2.513; N 1.496 0.579 1.177; C 2.708 1.094 0.793; N 3.474 1.374 1.823; N 2.722 1.024 2.888; H 0.755 0.200 3.185; H 2.994 1.250 -0.245; O -1.600 -0.600 -1.198; O 0.302 1.714 -1.191; O -0.356 -1.606 1.096; H -1.904 -1.489 -0.937; H 0.345 1.513 -2.143; H 0.492 -2.017 1.326; H 3.071 1.136 3.841; H -0.415 2.365 -1.092; H -1.371 -0.665 -2.143", "forms_compared_with_outer_waters": {"about": "Each is from its own search, and as DFT left it. Their free energies are by ωB97M-V and the learned potential's vibrations, and are unsure by about 10 kJ/mol. ", "forms": [{"form": "[Pt(C₂H₃N₃)(OH)(H₂O)₂]⁺", "spin": "singlet", "shape": "square planar", "donors": {"ring N (like atom 3) of C₂H₃N₃": 1, "H₂O": 2, "OH": 1}, "the_ligands'_movable_protons_are_on": {"ring N (like atom 1)": 1}, "free_energy_kJ_per_mol": 0}, {"form": "[Pt(C₂H₃N₃)(OH)(H₂O)₂]⁺", "spin": "singlet", "shape": "square planar", "donors": {"ring N (like atom 1) of C₂H₃N₃": 1, "H₂O": 2, "OH": 1}, "the_ligands'_movable_protons_are_on": {"ring N (like atom 3)": 1}, "free_energy_kJ_per_mol": 7}]}, "its_clusters_with_outer_waters": [{"hydrogen_bonds_given_to_the_outer_waters": 6, "hydrogen_bonds_taken_from_them": 4, "ωB97M-V_charge_on_them_e": 0.23, "B3LYP-D4_bonds_to_the_centre_Å": {"ring N (like atom 3) of C₂H₃N₃": [1.997], "OH": [2.01], "H₂O": [2.068, 2.073]}, "ωB97M-V_chemical_potential_less_that_with_no_outer_waters_kJ_per_mol": -28.8}], "the_first_cluster's_B3LYP-D4_atoms_Å": "Pt 0.000 0.000 0.000; C 0.748 0.837 2.795; N 0.819 1.067 1.476; C 1.613 2.171 1.350; N 2.018 2.614 2.521; N 1.466 1.766 3.416; H 0.197 0.037 3.283; H 1.877 2.625 0.398; O -0.838 -1.130 -1.522; O -0.345 1.763 -1.023; O 0.336 -1.653 1.095; H -0.502 -2.079 -1.483; H 0.142 1.816 -1.899; H 0.168 -2.438 0.546; H 1.624 1.892 4.453; H -1.322 1.897 -1.210; H -0.645 -0.806 -2.453; O 0.190 -3.505 -1.176; H 1.178 -3.448 -1.282; H -0.100 -4.300 -1.648; O 3.529 4.360 6.066; H 3.629 4.540 5.096; H 4.428 4.197 6.389; O -3.540 -0.556 -1.793; H -4.202 -1.089 -1.327; H -2.661 -0.931 -1.563; O 2.870 -3.171 -1.232; H 3.160 -2.559 -1.925; H 3.002 -2.680 -0.381; O -0.521 -0.360 -4.038; H -1.472 -0.237 -4.311; H -0.161 -1.054 -4.611; O 3.000 -1.824 1.155; H 3.270 -2.389 1.895; H 2.006 -1.746 1.229; O 0.934 1.814 -3.331; H 0.732 2.595 -3.869; H 0.441 1.068 -3.752; O 1.955 2.141 6.067; H 2.528 2.951 6.128; H 1.156 2.354 6.574; O -1.644 -1.765 2.942; H -0.923 -1.717 2.258; H -2.283 -1.091 2.666; O -3.156 0.006 -4.470; H -3.448 -0.260 -3.567; H -3.578 -0.625 -5.073; O -2.929 2.092 -1.478; H -3.363 2.501 -0.714; H -3.281 1.170 -1.519; O 3.672 4.731 3.361; H 3.263 5.562 3.075; H 3.077 4.018 3.018"}], "run_times": ["a search by a learned potential (OrbMol-v2, with a cheap continuum), with single points by B3LYP-D4 in C-PCM water in PySCF, 4 runs (3 to 20 atoms): 18 to 375 s each on 8 vCPUs (AMD EPYC, Intel Xeon).", "relaxation of the likeliest forms by B3LYP-D4 in C-PCM water, in PySCF, 3 runs (3 to 13 atoms): 17 to 214 s each on 4 vCPUs (AMD EPYC).", "a search by a learned potential (OrbMol-v2, with a cheap continuum), with single points and forces by B3LYP-D4 in C-PCM water in PySCF, 3 runs (13 to 20 atoms): 95 to 440 s each on 8 vCPUs (AMD EPYC).", "vibrations by B3LYP-D4 in C-PCM water, in PySCF, 4 runs (3 to 13 atoms): 5 to 333 s each on 4 vCPUs (AMD EPYC, Intel Xeon).", "def2-TZVPD single points in PySCF, in four functionals in SMD water, and in ωB97M-V also in C-PCM and a vacuum, 12 runs (3 to 17 atoms): 11 to 424 s each on 4 vCPUs (AMD EPYC, Intel Xeon).", "relaxation of the likeliest forms by B3LYP-D4 in C-PCM water, in PySCF, 3 runs (13 to 17 atoms): 69 to 570 s each on 8 vCPUs (AMD EPYC).", "a search of outer waters by a learned potential (OrbMol-v2, with a cheap continuum), 8 runs (43 to 53 atoms): 425 to 1,242 s each on 32 vCPUs (AMD EPYC, Intel Xeon).", "relaxation with outer waters by B3LYP-D4 in C-PCM water, in PySCF, 8 runs (43 to 53 atoms): 467 to 1,220 s each on 16 vCPUs (AMD EPYC, Intel Xeon).", "vibrations with outer waters by B3LYP-D4 in C-PCM water, in PySCF, 11 runs (43 to 53 atoms): 1,120 to 1,753 s each on 32 vCPUs (AMD EPYC, Intel Xeon).", "def2-TZVPD single points in PySCF, in three functionals in SMD water, 8 runs (43 to 53 atoms): 516 to 1,225 s each on 16 vCPUs (AMD EPYC, Intel Xeon).", "vibrations by B3LYP-D4 in C-PCM water, in PySCF, 2 runs (17 atoms): 267 to 270 s each on 16 vCPUs (AMD EPYC)."]}